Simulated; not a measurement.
{"formula": "NpOI", "space_group": "P4/nmm", "property": "magnetic ground state among collinear orders", "method": {"name": "r²SCAN+rVV10", "program": "dft", "known_error": "On compounds of Ce, Yb and the actinides in our tests, it told rightly whether a magnet has a net moment or is an antiferromagnet in 29 of 41, and gave moments to 30 of 43 that have no magnetic order."}, "notes": ["The moments are spins alone, and a site's is that within a sphere whose radius is about 0.4 of its atom's shortest bond.", "The values with spin–orbit coupling rest on a further run, with no atom moved and the spins started along c. All the others leave it out.", "A partly filled 5f shell has several states in r²SCAN, and a calculation can end in one that is up to 0.1 eV per atom above the lowest, with another gap and another ranking of the magnetic orders.", "The moments on neptunium are the spins alone, without the orbital moment, which opposes the spin and is usually as large or larger. The real moments on neptunium, and their order, may be quite different, or they may vanish.", "r²SCAN puts the filled 5f levels of neptunium too high and the empty ones too low, so the real gap may be much wider than r²SCAN's, as it was by 1.5 to 2 eV in our tests of three dioxides.", "With spin–orbit coupling a gap in r²SCAN+rVV10 is usually too narrow, so it needn't be nearer the real one than the gap without."], "caution": "Some of these results are doubtful; see the notes after them.", "structure": {"origin_choice": 2, "cell": {"a": 4.08, "c": 8.918}, "sites": [["Np", "2c", 0.25, 0.25, 0.127], ["O", "2a", 0.75, 0.25, 0], ["I", "2c", 0.25, 0.25, 0.6717]], "relaxed_in": "r²SCAN+rVV10", "starting_structure": "a measured one from the Crystallography Open Database"}, "values": {"magnetic_order": "antiferromagnetic", "kind_of_order_is_decided_in_this_method": false, "net_moment_μB_per_formula_unit": 0.0, "site_moments_μB": {"Np": [3.34, -3.34]}, "with_spin_orbit": {"sizes_of_spin_moments_μB": {"Np": 3.2}}, "without_it_on_the_same_k_points": {"sizes_of_spin_moments_μB": {"Np": 3.34}}, "list_of_orders_from_another_structure_or_filling": [{"order": "the ground state's order (spins opposed in half of the Np–Np pairs at 3.67 Å, half at 4.08 Å and half at 7.25 Å)", "energy_meV_per_magnetic_atom": -406}, {"order": "spins opposed in 1/4 of the Np–Np pairs at 3.67 Å, half at 4.08 Å and 3/4 at 7.25 Å", "energy_meV_per_magnetic_atom": -405}, {"order": "spins opposed in 1/4 of the Np–Np pairs at 3.67 Å, half at 4.08 Å and 1/4 at 7.25 Å", "energy_meV_per_magnetic_atom": -404}, {"order": "spins opposed in half of the Np–Np pairs at 3.67 Å, all at 4.08 Å and half at 7.25 Å", "energy_meV_per_magnetic_atom": -196}, {"order": "parallel spins", "energy_meV_per_magnetic_atom": 0}, {"order": "spins opposed in all of the Np–Np pairs at 3.67 Å, none at 4.08 Å and all at 7.25 Å", "energy_meV_per_magnetic_atom": 130}]}, "ground_state": {"method": "r²SCAN+rVV10", "program": "dft", "energy_above_hull_meV_per_atom": 0}, "notes_on_the_results": {"notes": ["By their coarse meshes of k-points, the list's energies can be several meV off.", "The magnetic order is undecided, since the states that were compared may fill their orbitals differently. The values are for the one that ends lowest. Spins are opposed in half of the Np–Np pairs at 3.67 Å and in half at 4.08 Å. The spins form alternating (102) layers, 3.0 Å apart.", "This is the lowest state, but for one that is told of below, found from 12 collinear starts. The list's distances and energies, per Np, are from rougher runs with fewer k-points, on the structure to which parallel spins first relaxed. With the full k-points, this state lies 113 meV per Np below parallel spins. In rougher runs, whose k-points may differ, another magnetic order has nearly the lowest one's energy, and a gap in r²SCAN+rVV10 that is about 0.3 eV narrower. Relaxing the crystal in its magnetic order failed or led to another order, so its structure is not its own minimum. The list leaves out further states, from +0.6 up. In the list, the states at 0 and +130 are metals.", "The starting structure's symmetry leaves electrons in a partly filled degenerate level, which this order's lower symmetry splits. Parallel spins weren't found with it split alike, so the difference between the two isn't a coupling of spins alone.", "Spin–orbit coupling, which the search of orders leaves out, splits an f shell's levels by itself, so the real crystal may gain nothing by distorting.", "An earlier run with moments ended about 11 meV per atom below the ground state that is given, in a state of the electrons that the final runs didn't find again. So the crystal's energy is probably too high by about that, and the differences between its magnetic orders are in doubt.", "The list is from before parallel spins gained 294 meV per Np, so its differences hold much of that gain, and aren't couplings of the spins."]}}